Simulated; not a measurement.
{"material": "amorphous Si₅₆Zr₂₄Al₂₀ oxynitride with 10% N", "nominal_atomic_percent": {"Al": 7.12, "N": 6.44, "O": 57.97, "Si": 19.93, "Zr": 8.54}, "how_its_cells_were_made": "The learned potential PET-MAD-S 1.6 cooled 6 melts of about 101 atoms (starting temperature 3600 to 4200 K) at 80 to 91 K/ps, with its pressure corrected to DFT's, to 45% of their starting temperature, and then to 300 K in a few ps. VASP, in r²SCAN+rVV10 without spin, then relaxed each glass's atoms and volume at 0 K. Springs kept the hot anions from pairing. So fast a quench leaves more disorder than a real glass has, and the composition may really crystallise or unmix.", "cell": "Number 5 of 6. One cell's values scatter about the glass's.", "atoms_in_the_cell": {"Al": 8, "N": 6, "O": 59, "Si": 20, "Zr": 8}, "structure": {"method": "A learned potential's quench, last relaxed in r²SCAN+rVV10 by our DFT code.", "cubic_cell_side_angstrom": 11.124, "positions_angstrom": {"Al": [[3.68, 8.07, 2.92], [5.72, 8.59, 1.51], [8.67, 0.6, 6.72], [6.98, 7.76, 9.28], [10.7, 9.67, 0.1], [1.3, 7.11, 1.43], [0.15, 4.35, 8.33], [10.53, 8.87, 2.5]], "N": [[4.83, 9.47, 6.05], [10.38, 10.2, 9.56], [7.7, 6.04, 9.18], [3.73, 5.18, 4.45], [3.51, 0.36, 4.41], [8.21, 0.7, 8.54]], "O": [[7.12, 1.9, 6.62], [9.85, 9.02, 4.1], [2.81, 4.49, 6.78], [3.22, 4.22, 0.72], [7.09, 9.49, 2.07], [3.7, 6.97, 6.59], [0.74, 3.06, 7.41], [4.13, 9.09, 1.61], [9.54, 2.03, 6.04], [9.57, 4.88, 2.07], [5.47, 7.45, 2.96], [7.98, 6.56, 3.17], [1.03, 0.97, 3.24], [1.18, 5.91, 8.32], [1.93, 2.41, 5.27], [1.3, 8.47, 9.08], [5.87, 7.66, 7.97], [3.2, 2.52, 3.01], [1.62, 0.39, 9.02], [5.56, 1.72, 1.67], [3.56, 1.47, 10.31], [1.46, 6.33, 5.33], [3.27, 2.09, 7.58], [10.16, 6.94, 9.02], [5.6, 3.06, 4.65], [2.95, 8.8, 4.27], [0.94, 5.67, 0.54], [2.94, 9.9, 10.57], [9.68, 4.79, 7.6], [10.62, 10.67, 1.7], [8.66, 7.05, 6.75], [5.19, 4.46, 2.47], [0.31, 7.28, 2.95], [10.07, 5.82, 4.58], [3.71, 8.86, 8.41], [9.38, 8.62, 1.01], [0.97, 4.76, 3.28], [0.73, 8.66, 0.95], [3.03, 7.08, 10.37], [7.04, 8.34, 4.89], [9.18, 4.09, 10.4], [8.1, 10.58, 10.95], [6.57, 4.11, 10.88], [3.96, 3.86, 9.48], [10.08, 10.61, 6.69], [2.11, 10.2, 6.4], [10.87, 2.27, 1.32], [8.04, 9.06, 8.83], [0.78, 3.92, 9.93], [7.53, 3.44, 8.48], [6.74, 8.22, 11.1], [2.8, 6.71, 2.23], [6.2, 10.93, 4.21], [5.57, 1.77, 8.89], [1.6, 0.6, 0.64], [7.7, 10.28, 6.15], [6.24, 5.72, 4.82], [0.01, 8.25, 6.99], [8.28, 4.07, 4.31]], "Si": [[2.35, 1.51, 4.01], [2.94, 5.78, 5.8], [0.41, 7.35, 8.28], [2.84, 8.55, 9.71], [7.05, 1.86, 8.27], [6.68, 7.04, 3.98], [7.72, 4.48, 9.8], [2.41, 0.3, 10.41], [3.29, 10.02, 5.29], [2.18, 2.98, 6.75], [6.35, 9.81, 5.34], [0.44, 0.88, 1.74], [4.58, 8.2, 7.22], [8.98, 6.25, 8.1], [8.95, 5.28, 3.49], [4.05, 2.31, 8.97], [5.27, 4.56, 4.15], [0.46, 6.08, 4.08], [7.91, 9.27, 0.73], [8.71, 10.44, 9.4]], "Zr": [[5.08, 3.31, 0.72], [2.42, 5.11, 10.18], [9.29, 8.81, 5.92], [8.43, 3.5, 6.21], [5.18, 1.37, 3.61], [10.62, 4.09, 0.59], [2.84, 4.61, 2.7], [0.62, 10.29, 7.81]]}}, "density": {"method": "The volume that VASP's r²SCAN+rVV10 gave after the learned potential's quench.", "known_error": "It was 4% from the measured density (root mean square) in 45 oxide glasses and dense films.", "g_per_cm3": 3.06}, "thermal_conductivity": {"method": "Calculated by the harmonic theory of Allen and Feldman, in r²SCAN+rVV10 without spin, by our plane-wave PAW DFT code. That relaxed the cell's atoms again at its volume, to 0.003 eV/Å, and found its force constants by perturbation theory, at 500 eV and Γ. They were interpolated to 4×4×4 wavevectors, with the long-ranged forces of the Born charges. A mode's diffusivity sums its couplings to the others by the heat flux, and we gave that sum's delta function a Gaussian's standard deviation of 1.4 meV, which is four spacings of the lower half of the modes. The modes have Bose–Einstein statistics, and the structure is frozen at every temperature. Anharmonicity, the long free paths of sound waves, any electrons' heat and a film's interfaces are left out.", "known_error": "It usually reads low, and it failed its check on films. For about 55 bulk oxide glasses at room temperature, it gave a median 0.8 of the measured value, and 0.65 to 1.1 for eight in ten. About a quarter of those were measured as diffusivities, which we multiplied by our own heat capacities. For 19 oxide and nitride films the median was 0.8 too, but that range was 0.5 to 1.6, and it predicted the changes between one laboratory's films no better than assuming none. In–Zn and In–Ga–Zn oxides read 0.45 to 0.75, and no oxide of Hf or Zr could be checked. Other temperatures are nearly unchecked, and the cold values can be much lower still, as Si₃N₄'s was at 100 K.", "at_300_k_w_per_m_k": 0.856, "along_x_y_and_z_at_300_k_w_per_m_k": [0.883, 0.813, 0.872], "by_temperature_w_per_m_k": {"100 K": 0.439, "150 K": 0.602, "200 K": 0.715, "250 K": 0.795, "300 K": 0.856, "400 K": 0.939, "500 K": 0.991, "600 K": 1.02}}, "dielectric_response": {"method": "Perturbation theory in r²SCAN+rVV10 by our DFT code, on a shifted 2×2×2 mesh, with the ions' part from the harmonic modes at Γ. One soft mode can dominate that part in a cell.", "known_error": "These weren't themselves checked against measurements. In 356 oxide cells both constants were a median 2% above those of a method in VASP, whose static constant erred by about 25% against measured oxides. That one was 1.6 to 1.8 times too high for five of nine films with much La or Zr, and only 0.4 to 0.6 of the four highest measured constants, those of Nb₂O₅, SrTa₂O₆, LaLuO₃ and a bismuth borate.", "electronic_dielectric_constant": 2.85, "static_dielectric_constant": 7.0, "mean_born_charges_e": {"Al": 2.71, "N": -2.2, "O": -1.88, "Si": 3.35, "Zr": 4.41}}, "run_times": ["r²SCAN+rVV10 relaxation, perturbation theory with a field and Allen–Feldman sums in our DFT code (101 atoms): 554 s on 16 vCPUs (AMD EPYC)."]}